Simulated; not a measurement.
{"material": "amorphous Nb₀.₉Zr₀.₁O₂.₄₅ on monolayer WS₂", "family": "amorphous insulators on monolayer channels", "design": {"channel": "WS2", "host": "Nb", "guest": "Zr", "share": 0.1, "nitrogen": 0}, "what": "one periodic stack of amorphous Nb₀.₉Zr₀.₁O₂.₄₅ and monolayer WS₂, with two interfaces", "formula": "Nb28W12Zr3H8O80S24", "method": "A stack is periodic, with one perfect trigonal prismatic sheet of 12 formula units between the two faces of a film of the insulator. The film was melted and quenched alone by the learned potential PET-MAD, with every mass set to 25 u, and four hydrogens on each face, which extra anions balance (two H₂O in an oxide). Restraints kept it within 21 Å, the anions apart, and each hydrogen on an anion near its face. That potential, with D3's dispersion, laid the sheet on the film and set the stack's height. Then r²SCAN+rVV10 relaxed its atoms for up to about eight steps at Γ, and r²SCAN at one other k-point lined up the sheet and the film's middle by the potentials at their atoms. The insulator's edges are medians over 6 cells of the glass alone, which PET-MAD quenched and r²SCAN relaxed. They are from PBE0 with 1/ε∞ of exact exchange, in one snapshot of PET-MAD's zero-point and 300 K vibrations. The sheet is cut from the 2H crystal, as r²SCAN+rVV10 relaxes that. Its edges are the free sheet's in HSE06, each moved as spin–orbit coupling moves r²SCAN's. The code is our DFT code, but for the crystal, the spin–orbit shifts and the glass's ε∞, which are VASP's.", "check_against_measurements": {"summary": "This method failed its check, against 20 barriers for holes by photoemission on MoS₂ and WS₂ of one or more layers. A change of insulator was 1.31 eV off (root mean square), where 0.5 was allowed and predicting no change gives 1.28. The values were 1.0 eV off, and the worst, one each of TiO₂ and ZnO, 2.5 eV. Three changes of channel on silica were 0.95 eV off, against 0.57. Six conduction edges by internal photoemission were from 0.4 eV too low to 1.4 eV too high. These figures are from before hydrogen was tethered to the anions in the melt. The channel's gap, which the barrier for electrons subtracts, is unchecked, as are the density, the permittivity and the bonds.", "properties": {}}, "caveats": ["The barriers rest on the dipoles of the film's faces, which the potential and the assumed amount of hydrogen set, and the standard errors leave that out. The potential feels no long-range field, and nothing keeps a film unpolarised. So a stack's barriers are for the film's middle, between faces whose own can differ by 2 eV. An insulator that is grown on a sheet may meet it quite differently, and its screening of the sheet's gap isn't included.", "A stack has a gap if r²SCAN gives it over 0.3 eV at its one k-point. The others are averaged in, and the mean is unsound if they are the majority.", "By our own rule, a cell is partly crystallised if its cations' strongest Bragg peak is over half a perfect crystal's. Glassy ones have 0.15 to 0.4 of it, and some lie between.", "The hybrid's gaps of these glasses can miss those of real films by about 2 eV either way. Silica's is 9.9 eV against a measured 8.9 (Afanas'ev and Stesmans, 2000).", "The quick quench leaves defects in some films, such as molecules of water, or silicon with under four anions."], "this_stack": {"electron_barrier_ev": -0.08, "hole_barrier_ev": 3.371, "r2scan_gap_at_one_k_point_ev": 1.304}, "mean_of_all_stacks": {"electron_barrier_ev": 0.109, "hole_barrier_ev": 3.181, "percent_with_a_gap": 100.0}, "partly_crystallised": false, "strongest_bragg_peak_of_the_cations": 0.324, "closest_pair_across_without_hydrogen": {"atoms": "S–O", "angstrom": 2.94}, "hydrogens_on_no_anion": 0, "oxygens_with_two_or_more_hydrogens": 1, "quench_ps": 14.7, "structure_from_learned_potential": {"lattice_angstrom": [[10.97, 0.0, 0.0], [-5.485, 9.5, 0.0], [0.0, 0.0, 23.714]], "sites_fractional": [["W", 0.1549, 0.6884, 0.0742], ["S", 0.8226, 0.3559, 0.0105], ["S", 0.8228, 0.3552, 0.1419], ["W", 0.3218, 0.0218, 0.0742], ["S", 0.9871, 0.6877, 0.0093], ["S", 0.99, 0.6892, 0.1411], ["W", 0.1551, 0.1877, 0.0756], ["S", 0.8219, 0.8562, 0.0098], ["S", 0.8205, 0.8535, 0.1409], ["W", 0.3231, 0.5215, 0.0748], ["S", 0.9881, 0.1873, 0.01], ["S", 0.9891, 0.1879, 0.1418], ["W", 0.4884, 0.8546, 0.0745], ["S", 0.1554, 0.521, 0.0096], ["S", 0.1568, 0.5224, 0.14], ["W", 0.4889, 0.3546, 0.0756], ["S", 0.1542, 0.0216, 0.0091], ["S", 0.1556, 0.0207, 0.1409], ["W", 0.655, 0.6877, 0.0749], ["S", 0.3218, 0.3538, 0.0098], ["S", 0.3221, 0.3553, 0.1412], ["W", 0.8219, 0.0215, 0.0759], ["S", 0.4894, 0.688, 0.0087], ["S", 0.4885, 0.6888, 0.1405], ["W", 0.656, 0.1885, 0.0756], ["S", 0.3224, 0.8551, 0.0081], ["S", 0.3198, 0.8548, 0.1388], ["W", 0.822, 0.5214, 0.076], ["S", 0.4905, 0.1891, 0.0093], ["S", 0.4878, 0.1867, 0.141], ["W", 0.9881, 0.8548, 0.0753], ["S", 0.6556, 0.5206, 0.0099], ["S", 0.6555, 0.5225, 0.1416], ["W", 0.9885, 0.3541, 0.0757], ["S", 0.6568, 0.0224, 0.0096], ["S", 0.654, 0.0206, 0.1412], ["O", 0.9513, 0.2205, 0.698], ["O", 0.4984, 0.6234, 0.7094], ["O", 0.1747, 0.888, 0.6774], ["Zr", 0.8558, 0.5092, 0.761], ["O", 0.5468, 0.4275, 0.6234], ["O", 0.7431, 0.4578, 0.2977], ["Nb", 0.8068, 0.0412, 0.5476], ["Nb", 0.3477, 0.0254, 0.6279], ["O", 0.9173, 0.9473, 0.5764], ["O", 0.4244, 0.7542, 0.5258], ["Nb", 0.7449, 0.5496, 0.6202], ["O", 0.7117, 0.3417, 0.8014], ["O", 0.7453, 0.4838, 0.4144], ["O", 0.2205, 0.4403, 0.6664], ["O", 0.4818, 0.0985, 0.794], ["Nb", 0.4173, 0.8703, 0.8209], ["O", 0.3916, 0.4773, 0.5561], ["O", 0.2329, 0.8406, 0.8109], ["O", 0.2253, 0.1774, 0.5017], ["O", 0.0537, 0.6567, 0.7177], ["Nb", 0.9703, 0.8718, 0.6408], ["O", 0.137, 0.8279, 0.3172], ["O", 0.0992, 0.37, 0.8941], ["O", 0.9455, 0.0257, 0.4734], ["O", 0.1966, 0.923, 0.4815], ["O", 0.4299, 0.1497, 0.5669], ["O", 0.7792, 0.7288, 0.6504], ["O", 0.3804, 0.2928, 0.3844], ["Nb", 0.3914, 0.1921, 0.7635], ["O", 0.3586, 0.7123, 0.8694], ["O", 0.0103, 0.5034, 0.3711], ["O", 0.2846, 0.6219, 0.3523], ["O", 0.5839, 0.6771, 0.8324], ["Nb", 0.9447, 0.4013, 0.5304], ["Zr", 0.5398, 0.8305, 0.6685], ["Nb", 0.81, 0.4044, 0.3527], ["O", 0.4444, 0.9298, 0.354], ["Nb", 0.0906, 0.2541, 0.643], ["O", 0.1404, 0.5895, 0.2601], ["O", 0.9385, 0.5365, 0.4852], ["O", 0.9521, 0.8693, 0.7292], ["O", 0.4727, 0.9682, 0.6442], ["O", 0.3058, 0.4984, 0.7969], ["O", 0.8085, 0.2457, 0.8948], ["O", 0.9923, 0.2299, 0.5773], ["O", 0.9724, 0.7073, 0.6115], ["O", 0.2104, 0.0496, 0.7732], ["O", 0.9582, 0.9093, 0.2492], ["Nb", 0.0863, 0.4344, 0.3064], ["Nb", 0.0515, 0.9399, 0.3111], ["O", 0.3063, 0.708, 0.6652], ["O", 0.4209, 0.8505, 0.244], ["O", 0.6976, 0.9881, 0.6078], ["O", 0.1558, 0.3647, 0.3786], ["O", 0.0478, 0.506, 0.5992], ["Nb", 0.3922, 0.2957, 0.5409], ["O", 0.0766, 0.1036, 0.3571], ["O", 0.8051, 0.7054, 0.8998], ["O", 0.7749, 0.4533, 0.559], ["Nb", 0.1394, 0.6772, 0.6396], ["O", 0.7865, 0.1217, 0.7844], ["O", 0.3918, 0.5594, 0.4554], ["Nb", 0.8063, 0.8545, 0.4316], ["O", 0.448, 0.3441, 0.8173], ["O", 0.7897, 0.47, 0.6818], ["O", 0.0667, 0.2054, 0.7924], ["O", 0.4567, 0.4053, 0.2817], ["Nb", 0.116, 0.3821, 0.8138], ["O", 0.7015, 0.9432, 0.3994], ["Nb", 0.5863, 0.0244, 0.402], ["Nb", 0.2245, 0.5243, 0.4246], ["O", 0.4044, 0.3687, 0.7185], ["O", 0.948, 0.7037, 0.8072], ["O", 0.2256, 0.7008, 0.4502], ["O", 0.2387, 0.107, 0.2845], ["Nb", 0.9055, 0.0462, 0.7406], ["Zr", 0.2771, 0.7692, 0.304], ["O", 0.5187, 0.6826, 0.61], ["O", 0.657, 0.6672, 0.4486], ["O", 0.0472, 0.0723, 0.6755], ["O", 0.4844, 0.8482, 0.7552], ["Nb", 0.2435, 0.2507, 0.3274], ["O", 0.6873, 0.8725, 0.5076], ["O", 0.0959, 0.4233, 0.4886], ["O", 0.802, 0.2067, 0.5147], ["O", 0.8573, 0.9308, 0.8145], ["Nb", 0.3171, 0.8393, 0.5012], ["O", 0.8874, 0.8363, 0.368], ["Nb", 0.7782, 0.7407, 0.8245], ["O", 0.9979, 0.4436, 0.7889], ["Nb", 0.6938, 0.1727, 0.8309], ["O", 0.4118, 0.1544, 0.6865], ["O", 0.1497, 0.9857, 0.5875], ["O", 0.5443, 0.3922, 0.495], ["O", 0.5626, 0.9971, 0.8692], ["O", 0.1844, 0.3454, 0.2739], ["O", 0.275, 0.2734, 0.6164], ["Nb", 0.5311, 0.6606, 0.5188], ["Nb", 0.4866, 0.515, 0.7774], ["Nb", 0.4089, 0.4854, 0.6447], ["O", 0.9104, 0.7771, 0.4823], ["O", 0.7398, 0.9274, 0.7077], ["O", 0.683, 0.2108, 0.3798], ["Nb", 0.1022, 0.8366, 0.7575], ["O", 0.8972, 0.3182, 0.2964], ["Nb", 0.7703, 0.5628, 0.4861], ["O", 0.2476, 0.8202, 0.5788], ["O", 0.4871, 0.9941, 0.4707], ["O", 0.6877, 0.6286, 0.5486], ["Nb", 0.0783, 0.9793, 0.5126], ["O", 0.6979, 0.5787, 0.7703], ["H", 0.4506, 0.4252, 0.2425], ["H", 0.4536, 0.3755, 0.4024], ["H", 0.5506, 0.4177, 0.288], ["H", 0.504, 0.9414, 0.2457], ["H", 0.1373, 0.4495, 0.9198], ["H", 0.8862, 0.7046, 0.9151], ["H", 0.9076, 0.2809, 0.9033], ["H", 0.423, 0.6766, 0.8735]]}, "structure_after_r2scan": {"lattice_angstrom": [[10.97, 0.0, 0.0], [-5.485, 9.5, 0.0], [0.0, 0.0, 23.714]], "sites_fractional": [["W", 0.1294, 0.6925, 0.0722], ["S", 0.7955, 0.3607, 0.0079], ["S", 0.796, 0.3591, 0.1398], ["W", 0.2952, 0.026, 0.0721], ["S", 0.9616, 0.6924, 0.0077], ["S", 0.9638, 0.6937, 0.1393], ["W", 0.1288, 0.1925, 0.0726], ["S", 0.7953, 0.8602, 0.007], ["S", 0.7951, 0.859, 0.1394], ["W", 0.296, 0.5255, 0.072], ["S", 0.9612, 0.1918, 0.0066], ["S", 0.9628, 0.1927, 0.1393], ["W", 0.4617, 0.8591, 0.0724], ["S", 0.1284, 0.525, 0.0061], ["S", 0.1298, 0.5258, 0.1379], ["W", 0.4619, 0.3586, 0.0729], ["S", 0.128, 0.0257, 0.0062], ["S", 0.1297, 0.0267, 0.1388], ["W", 0.629, 0.6927, 0.0729], ["S", 0.2959, 0.3584, 0.0061], ["S", 0.2954, 0.3594, 0.1387], ["W", 0.7956, 0.0259, 0.0732], ["S", 0.4635, 0.6929, 0.0062], ["S", 0.4613, 0.692, 0.1385], ["W", 0.6289, 0.193, 0.0732], ["S", 0.2959, 0.8596, 0.0058], ["S", 0.2941, 0.8591, 0.1379], ["W", 0.7952, 0.5259, 0.074], ["S", 0.4631, 0.1931, 0.0064], ["S", 0.4611, 0.1915, 0.1391], ["W", 0.9621, 0.8602, 0.0732], ["S", 0.6284, 0.5249, 0.0074], ["S", 0.6278, 0.5258, 0.1396], ["W", 0.9621, 0.3588, 0.0729], ["S", 0.6295, 0.0269, 0.0068], ["S", 0.6282, 0.0255, 0.1388], ["O", 0.0126, 0.2542, 0.7148], ["O", 0.5012, 0.6234, 0.7136], ["O", 0.1798, 0.8849, 0.6779], ["Zr", 0.8393, 0.4986, 0.7578], ["O", 0.5584, 0.4249, 0.6195], ["O", 0.7679, 0.4648, 0.3017], ["Nb", 0.8205, 0.0435, 0.548], ["Nb", 0.3578, 0.0251, 0.6298], ["O", 0.9318, 0.9493, 0.5767], ["O", 0.439, 0.7571, 0.5307], ["Nb", 0.76, 0.5536, 0.6166], ["O", 0.6582, 0.2972, 0.7751], ["O", 0.7655, 0.4837, 0.4165], ["O", 0.2429, 0.4536, 0.6622], ["O", 0.4718, 0.0729, 0.8091], ["Nb", 0.4298, 0.8644, 0.8238], ["O", 0.4041, 0.4782, 0.5577], ["O", 0.2374, 0.821, 0.8085], ["O", 0.2389, 0.1819, 0.5051], ["O", 0.0496, 0.6522, 0.7172], ["Nb", 0.9827, 0.873, 0.6418], ["O", 0.1479, 0.825, 0.3184], ["O", 0.0632, 0.3632, 0.8801], ["O", 0.9583, 0.0277, 0.4746], ["O", 0.2116, 0.9266, 0.4838], ["O", 0.4407, 0.1511, 0.5696], ["O", 0.7913, 0.7286, 0.6519], ["O", 0.3948, 0.2783, 0.3859], ["Nb", 0.4177, 0.195, 0.7676], ["O", 0.359, 0.7104, 0.8753], ["O", 0.0312, 0.4964, 0.3764], ["O", 0.297, 0.6225, 0.3522], ["O", 0.5644, 0.6542, 0.8351], ["Nb", 0.9596, 0.4066, 0.5311], ["Zr", 0.5509, 0.8327, 0.6707], ["Nb", 0.8313, 0.4006, 0.3536], ["O", 0.4534, 0.9286, 0.3563], ["Nb", 0.1131, 0.2614, 0.6446], ["O", 0.1534, 0.5877, 0.2616], ["O", 0.9652, 0.5507, 0.4873], ["O", 0.9661, 0.8768, 0.7283], ["O", 0.4838, 0.9668, 0.6443], ["O", 0.266, 0.4655, 0.789], ["O", 0.7734, 0.2873, 0.8861], ["O", 0.9994, 0.2299, 0.583], ["O", 0.9807, 0.707, 0.6087], ["O", 0.2343, 0.0448, 0.7718], ["O", 0.9663, 0.9068, 0.2502], ["Nb", 0.1102, 0.4373, 0.3079], ["Nb", 0.0644, 0.9399, 0.3105], ["O", 0.3128, 0.7111, 0.6688], ["O", 0.4325, 0.8558, 0.2438], ["O", 0.708, 0.9873, 0.6069], ["O", 0.1847, 0.3665, 0.3806], ["O", 0.0588, 0.5074, 0.5999], ["Nb", 0.4124, 0.303, 0.5421], ["O", 0.0917, 0.1042, 0.3572], ["O", 0.7981, 0.6835, 0.9021], ["O", 0.7879, 0.4534, 0.5557], ["Nb", 0.1473, 0.6782, 0.6417], ["O", 0.8206, 0.1404, 0.7899], ["O", 0.4063, 0.568, 0.4575], ["Nb", 0.8176, 0.8565, 0.4318], ["O", 0.4269, 0.3329, 0.8202], ["O", 0.7965, 0.4665, 0.6768], ["O", 0.0598, 0.1628, 0.8045], ["O", 0.4754, 0.4109, 0.2867], ["Nb", 0.0715, 0.3374, 0.8001], ["O", 0.7125, 0.9444, 0.4004], ["Nb", 0.5967, 0.0245, 0.4032], ["Nb", 0.2362, 0.5248, 0.4247], ["O", 0.4266, 0.3727, 0.7189], ["O", 0.9431, 0.7011, 0.8048], ["O", 0.2473, 0.7073, 0.4517], ["O", 0.2516, 0.1043, 0.2837], ["Nb", 0.9202, 0.0381, 0.745], ["Zr", 0.2917, 0.7726, 0.3028], ["O", 0.5359, 0.6833, 0.6136], ["O", 0.6705, 0.668, 0.4486], ["O", 0.0467, 0.073, 0.6742], ["O", 0.4924, 0.8431, 0.7569], ["Nb", 0.2618, 0.248, 0.3284], ["O", 0.7003, 0.8718, 0.5083], ["O", 0.1093, 0.4241, 0.4894], ["O", 0.8183, 0.21, 0.5154], ["O", 0.8402, 0.9015, 0.8117], ["Nb", 0.332, 0.8429, 0.5037], ["O", 0.9007, 0.8397, 0.3691], ["Nb", 0.7636, 0.7159, 0.829], ["O", 0.957, 0.4212, 0.786], ["Nb", 0.6895, 0.1692, 0.8243], ["O", 0.4238, 0.149, 0.69], ["O", 0.1625, 0.9875, 0.5895], ["O", 0.556, 0.3923, 0.4941], ["O", 0.5996, 0.9871, 0.8624], ["O", 0.2041, 0.3468, 0.2756], ["O", 0.285, 0.2708, 0.6203], ["Nb", 0.5436, 0.6635, 0.5199], ["Nb", 0.4575, 0.5034, 0.7819], ["Nb", 0.4284, 0.4886, 0.6477], ["O", 0.9262, 0.7797, 0.4816], ["O", 0.7519, 0.9471, 0.7086], ["O", 0.6953, 0.2105, 0.3808], ["Nb", 0.1089, 0.8296, 0.7602], ["O", 0.9177, 0.3199, 0.2993], ["Nb", 0.7933, 0.5718, 0.4846], ["O", 0.2582, 0.821, 0.581], ["O", 0.502, 0.9964, 0.4734], ["O", 0.7017, 0.6312, 0.5484], ["Nb", 0.0951, 0.9867, 0.5138], ["O", 0.6854, 0.5595, 0.7757], ["H", 0.4753, 0.4458, 0.2493], ["H", 0.4722, 0.3577, 0.4043], ["H", 0.5698, 0.4249, 0.2932], ["H", 0.5189, 0.9416, 0.2366], ["H", 0.111, 0.4538, 0.8989], ["H", 0.8715, 0.6908, 0.9274], ["H", 0.8714, 0.3168, 0.8956], ["H", 0.4207, 0.6814, 0.8923]]}, "definitions": "The barrier for holes is the channel's valence edge less the insulator's, and that for electrons is the insulator's conduction edge less the channel's. By our own rule, the glass's valence edge passes over one filled level for every 20 anions, which in oxides usually puts it 0.2 to 0.7 eV under the highest, and with nitrogen can put it further. Its conduction edge passes over up to as many empty levels that are spread over fewer than ten atoms.", "run_times": ["r²SCAN and HSE06 on the channel in our DFT code, 2 runs (3 to 12 atoms): 22 to 28 s each on 16 vCPUs (AMD EPYC, Intel Xeon).", "melt, quench and vibrations of the glass with PET-MAD, 6 runs (100 atoms): 1,898 to 2,114 s each on 4 vCPUs (AMD EPYC).", "r²SCAN relaxation of the glass in our DFT code, 6 runs (100 atoms): 199 to 458 s each on 16 vCPUs (AMD EPYC).", "levels of the glass in our DFT code, once with HSE06 and twice with dielectric-dependent PBE0, 6 runs (100 atoms): 321 to 491 s each on 16 vCPUs (AMD EPYC, Intel Xeon).", "melt and quench of the film with PET-MAD, 16 runs (119 atoms): 1,903 to 3,352 s each on 4 vCPUs (AMD EPYC).", "relaxation of the sheet on the film with PET-MAD and D3, 16 runs (155 atoms): 372 to 665 s each on 4 vCPUs (AMD EPYC, Intel Xeon).", "r²SCAN+rVV10 relaxation of the stack in our DFT code, 16 runs (155 atoms): 57 to 175 s each on 16 vCPUs (AMD EPYC, Intel Xeon)."]}